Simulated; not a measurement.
{"material": "amorphous SiO₂/largely crystalline HfO₂ with an oxide layer of 75% Ac and 25% Y", "family": "dipole layers between amorphous silica and largely crystalline hafnia", "design": {"dopant": "Y", "codopant": "Ac", "share": 75}, "added_cations_1e14_per_cm2": {"Ac": 5.44, "Y": 1.81}, "method": "Learned potentials made this structure. NEP89 quenched the two films, and PET-MAD relaxed them, and then, with every mass set to 25 u, melted the middle of the stack at 5000 K, held it at 3200 K for 4.5 ps, cooled it to 1400 K in 9 ps and then to 100 K, and relaxed it. r²SCAN at 500 eV (PAW, Γ point, dipole correction) then relaxed it for up to 12 steps, towards 0.12 eV/Å. Atoms tagged 0 stayed where the potentials put them, and those tagged 2 moved as one body. The undoped stacks' and crystalline oxides' values were calculated beforehand in the DFT code, with the same PAW files. A threshold shift is the vacuum step of a blank, which is the same stack with a layer of HfO₂, less this stack's.", "check_against_measurements": "This method missed its check: for six elements, differences between mean shifts were 0.32 V off, where 0.25 was allowed and predicting no change gives 0.44. That supports a large change's direction, and not its size. The other quantities are unchecked. No measured shift was compared for Ac. Measured with Y alone, in other stacks: −0.14 V for 0.1 nm of its oxide, and −0.22 V for 0.7 nm (Zheng et al., IEEE Transactions on Electron Devices, 2022).", "limits": "There is no silicon channel, gate metal or fixed charge, and the layer was put at the interface by hand. The potentials have no explicit long-range electrostatics. PET-MAD's energies favour large dipoles more than r²SCAN's do, so it probably exaggerates differences between layers. The slab's free faces can set its gap. The melt's height is fixed by an assumed volume for each oxide, which the added thickness mostly repeats.", "note": "This is one small glass. Its step scatters from glass to glass by 0.6 to 1.2 V, depending on the layer, so only the mean of many is a prediction. A state's shares are as the DFT code divides it among the atoms, and another division would give other shares.", "zero_of_the_shifts": "The blank only adds HfO₂ to HfO₂, which should shift nothing, yet its vacuum step lies 0.26 ± 0.05 V from that of the stack with no layer, for an unknown cause. So the zero of these shifts is unsure by about that much, and those from the blank were mostly more negative than the measured ones.", "threshold_shift_of_all_cells_V": {"mean": -0.555, "standard_error": 0.07, "cells": 128, "mean_from_the_stack_with_no_layer": -0.291}, "r2SCAN": {"vacuum_step_hafnia_less_silica_eV": -1.975, "slab_gap_eV": 3.527, "highest_filled_state_shares": {"Si": 0.02, "O": 0.94, "Hf": 0.0, "Ac": 0.03, "Y": 0.01}, "lowest_empty_state_shares": {"Si": 0.0, "O": 0.4, "Hf": 0.6, "Ac": 0.0, "Y": 0.0}, "threshold_shift_V": -0.329, "largest_force_left_eV_per_angstrom": 0.078, "dopants": {"Ac": {"effective_coordination_number": 5.09, "oxygen_bond_angstrom": 2.528, "share_of_its_oxygens_on_Si": 0.56, "share_of_its_oxygens_on_Hf": 0.4}, "Y": {"effective_coordination_number": 6.19, "oxygen_bond_angstrom": 2.31, "share_of_its_oxygens_on_Si": 0.46, "share_of_its_oxygens_on_Hf": 0.38}}, "Si_O_Si_bridges": 41, "oxygens_on_one_Si": 14, "O_O_bonds": 0}, "structure_from_the_learned_potentials": {"cell_angstrom": [10.5, 10.5, 30.0], "elements": "Si O Si Si Si O O Si O O Si O O O O O Si O Si O O O O Si O Si Si O O O O Si O O O Si Si Si O O O Si Si Si Si O Si O O O O O O Si O O Si O O O O O O O O O Si O O Si O O Hf Hf O O O O Hf O Hf O O O O O O O Hf O O O O Hf Hf O O O Hf Hf O O Hf Hf O O O Hf O O O O O O O Hf Hf O Hf O O O O O O O O Hf O Hf O Hf Hf O O Hf O Hf O Hf O Hf Hf O O O Ac Ac O O Y O O Y O O Ac Ac O O Ac O Ac O", "tags": "00010100000110000111010101100011010000111011011010101100001101001110101121222121112211121121222212212221221122112221221111221112121121122122111111111111111111111111", "positions_angstrom": [[4.517, 4.554, 6.288], [3.075, 4.313, 6.981], [4.161, 9.939, 6.305], [3.94, 9.835, 16.2], [8.043, 7.101, 6.371], [4.229, 0.741, 10.342], [4.951, 3.144, 5.631], [3.866, 0.668, 8.786], [1.1, 3.578, 8.648], [8.564, 9.489, 8.736], [5.426, 1.963, 6.648], [8.321, 0.798, 10.739], [7.628, 3.222, 11.97], [9.339, 2.092, 8.376], [1.422, 2.11, 6.541], [8.844, 5.83, 5.774], [1.598, 0.598, 7.121], [4.943, 9.274, 15.062], [10.338, 2.46, 13.936], [5.546, 2.297, 19.109], [9.036, 8.365, 6.433], [5.576, 6.215, 9.74], [6.899, 2.22, 7.214], [8.225, 6.55, 14.526], [2.257, 0.732, 8.6], [4.855, 6.128, 11.191], [8.021, 9.692, 10.254], [7.51, 6.721, 7.868], [4.508, 1.939, 8.002], [8.569, 0.456, 6.479], [0.422, 6.806, 11.299], [9.38, 7.183, 11.735], [5.689, 4.797, 7.395], [3.048, 4.026, 13.867], [2.621, 10.382, 6.086], [6.006, 6.187, 8.167], [9.541, 4.578, 6.49], [8.461, 1.982, 6.995], [2.664, 8.39, 11.613], [3.224, 5.888, 11.114], [8.968, 8.64, 11.159], [9.264, 9.726, 7.269], [1.744, 4.945, 14.08], [2.037, 6.957, 11.726], [1.624, 3.633, 7.095], [9.793, 1.772, 12.573], [8.806, 2.2, 11.374], [5.227, 0.574, 5.833], [5.114, 7.289, 12.316], [0.638, 4.596, 6.23], [1.909, 6.386, 13.297], [5.017, 7.252, 7.446], [3.223, 8.506, 16.822], [2.034, 0.209, 14.166], [9.304, 4.631, 8.123], [4.519, 5.859, 5.297], [5.155, 7.275, 5.82], [0.322, 10.137, 7.314], [6.517, 9.319, 10.52], [1.181, 1.63, 14.344], [6.736, 7.377, 5.436], [7.51, 5.252, 13.767], [4.384, 8.617, 5.398], [4.37, 9.854, 7.944], [9.161, 7.348, 13.374], [9.688, 3.299, 10.557], [7.378, 4.846, 12.189], [8.979, 3.137, 5.973], [1.786, 5.453, 15.62], [10.008, 3.449, 9.008], [0.373, 4.021, 13.803], [6.973, 7.528, 14.927], [3.772, 2.861, 23.183], [3.841, 3.871, 19.434], [9.015, 1.45, 22.698], [3.774, 1.489, 24.657], [2.025, 3.979, 22.881], [3.68, 7.936, 20.897], [0.273, 2.864, 23.178], [3.796, 2.548, 21.063], [5.388, 6.736, 20.503], [7.13, 0.571, 16.561], [5.521, 1.45, 22.697], [3.77, 6.749, 24.628], [1.861, 7.791, 18.99], [9.374, 10.492, 18.743], [5.82, 5.017, 19.516], [2.027, 9.236, 22.869], [5.585, 1.104, 20.692], [7.285, 7.447, 20.904], [7.273, 4.31, 24.702], [7.219, 0.027, 20.293], [3.769, 4.307, 24.703], [0.276, 8.119, 23.149], [5.521, 5.457, 24.267], [9.021, 3.976, 22.886], [9.409, 7.772, 18.859], [3.778, 9.545, 24.687], [9.025, 0.194, 24.275], [9.152, 6.611, 20.521], [5.52, 3.977, 22.891], [0.275, 4.309, 24.696], [7.275, 8.116, 23.153], [3.54, 9.009, 18.971], [0.272, 6.749, 24.621], [5.518, 6.704, 22.675], [9.047, 2.496, 19.222], [0.342, 3.8, 19.334], [5.53, 9.234, 22.872], [2.025, 6.709, 22.671], [3.762, 5.411, 20.8], [8.754, 5.039, 19.352], [7.27, 1.491, 24.658], [0.277, 9.547, 24.687], [0.274, 1.49, 24.648], [8.989, 1.075, 20.6], [3.777, 8.116, 23.151], [7.27, 6.749, 24.63], [5.673, 1.995, 16.96], [3.929, 0.023, 20.368], [2.804, 0.376, 15.656], [4.956, 2.205, 15.181], [9.017, 6.705, 22.672], [7.279, 9.546, 24.692], [1.884, 10.341, 18.897], [2.08, 4.973, 18.98], [9.17, 9.302, 16.125], [2.024, 5.457, 24.26], [7.263, 2.594, 21.061], [7.27, 2.863, 23.184], [0.273, 0.052, 20.935], [7.296, 3.679, 19.258], [9.022, 5.457, 24.262], [0.303, 5.356, 20.752], [0.389, 2.572, 20.985], [5.528, 0.195, 24.276], [2.028, 1.453, 22.696], [0.314, 9.192, 19.458], [9.025, 9.234, 22.87], [2.028, 0.195, 24.273], [4.294, 3.664, 17.445], [2.082, 1.189, 20.543], [2.015, 6.424, 20.526], [0.202, 3.215, 17.385], [8.342, 5.908, 11.389], [2.185, 2.529, 19.064], [7.514, 8.982, 17.94], [4.678, 2.314, 12.847], [5.3, 7.936, 18.843], [7.308, 3.138, 17.32], [4.636, 9.568, 11.63], [0.283, 7.88, 21.054], [1.163, 9.389, 14.256], [9.092, 1.718, 17.111], [5.741, 4.857, 11.861], [3.132, 0.447, 13.027], [4.652, 6.974, 14.667], [7.69, 10.142, 14.308], [9.2, 6.29, 15.733], [4.611, 0.072, 17.506], [0.505, 7.812, 15.919], [9.178, 2.094, 14.973], [2.341, 3.021, 16.372], [6.017, 0.403, 12.911]]}, "structure_after_r2SCAN": {"cell_angstrom": [10.5, 10.5, 30.0], "elements": "Si O Si Si Si O O Si O O Si O O O O O Si O Si O O O O Si O Si Si O O O O Si O O O Si Si Si O O O Si Si Si Si O Si O O O O O O Si O O Si O O O O O O O O O Si O O Si O O Hf Hf O O O O Hf O Hf O O O O O O O Hf O O O O Hf Hf O O O Hf Hf O O Hf Hf O O O Hf O O O O O O O Hf Hf O Hf O O O O O O O O Hf O Hf O Hf Hf O O Hf O Hf O Hf O Hf Hf O O O Ac Ac O O Y O O Y O O Ac Ac O O Ac O Ac O", "tags": "00010100000110000111010101100011010000111011011010101100001101001110101121222121112211121121222212212221221122112221221111221112121121122122111111111111111111111111", "positions_angstrom": [[4.517, 4.554, 6.288], [3.075, 4.313, 6.981], [4.161, 9.939, 6.305], [4.337, 9.348, 16.103], [8.043, 7.101, 6.371], [4.307, 0.622, 10.325], [4.951, 3.144, 5.631], [3.866, 0.668, 8.786], [1.1, 3.578, 8.648], [8.564, 9.489, 8.736], [5.426, 1.963, 6.648], [8.47, 0.605, 10.835], [7.832, 2.981, 12.087], [9.339, 2.092, 8.376], [1.422, 2.11, 6.541], [8.844, 5.83, 5.774], [1.598, 0.598, 7.121], [5.28, 8.863, 14.892], [10.669, 2.016, 13.936], [6.126, 1.603, 19.047], [9.036, 8.365, 6.433], [5.633, 6.134, 9.738], [6.899, 2.22, 7.214], [8.496, 6.265, 14.53], [2.257, 0.732, 8.6], [4.963, 5.862, 11.185], [8.102, 9.527, 10.278], [7.51, 6.721, 7.868], [4.508, 1.939, 8.002], [8.569, 0.456, 6.479], [0.527, 6.557, 11.274], [9.496, 6.964, 11.691], [5.689, 4.797, 7.395], [3.435, 3.643, 13.692], [2.621, 10.382, 6.086], [6.006, 6.187, 8.167], [9.541, 4.578, 6.49], [8.461, 1.982, 6.995], [2.803, 8.041, 11.463], [3.352, 5.55, 11.068], [9.061, 8.415, 11.105], [9.264, 9.726, 7.269], [2.134, 4.535, 14.017], [2.163, 6.625, 11.674], [1.624, 3.633, 7.095], [10.198, 1.627, 12.44], [9.028, 2.014, 11.408], [5.227, 0.574, 5.833], [5.228, 6.986, 12.333], [0.638, 4.596, 6.23], [2.031, 5.965, 13.216], [5.017, 7.252, 7.446], [3.706, 7.937, 16.676], [2.409, -0.248, 14.118], [9.304, 4.631, 8.123], [4.519, 5.859, 5.297], [5.155, 7.275, 5.82], [0.322, 10.137, 7.314], [6.605, 9.081, 10.425], [1.457, 1.095, 14.348], [6.736, 7.377, 5.436], [7.606, 5.077, 13.749], [4.384, 8.617, 5.398], [4.37, 9.854, 7.944], [9.252, 7.151, 13.327], [9.739, 3.214, 10.552], [7.532, 4.614, 12.173], [8.979, 3.137, 5.973], [2.413, 5.082, 15.53], [10.008, 3.449, 9.008], [0.786, 3.555, 13.978], [7.328, 7.202, 15.184], [4.383, 2.063, 23.11], [4.425, 3.128, 19.376], [9.626, 0.652, 22.624], [4.385, 0.691, 24.584], [2.636, 3.181, 22.807], [4.29, 7.187, 20.845], [0.884, 2.066, 23.105], [4.392, 1.791, 21.008], [5.996, 6.005, 20.405], [7.572, -0.097, 16.603], [6.132, 0.652, 22.624], [4.381, 5.951, 24.555], [2.493, 7.07, 18.92], [9.953, 9.706, 18.767], [6.453, 4.294, 19.45], [2.638, 8.438, 22.796], [6.182, 0.377, 20.605], [7.895, 6.674, 20.838], [7.884, 3.512, 24.628], [7.78, -0.721, 20.233], [4.38, 3.509, 24.63], [0.886, 7.321, 23.076], [6.132, 4.659, 24.193], [9.632, 3.178, 22.813], [10.04, 7.004, 18.775], [4.389, 8.747, 24.614], [9.636, -0.604, 24.201], [9.761, 5.847, 20.419], [6.131, 3.179, 22.818], [0.886, 3.511, 24.622], [7.886, 7.318, 23.08], [4.135, 8.314, 18.869], [0.883, 5.951, 24.548], [6.129, 5.906, 22.602], [9.625, 1.7, 19.097], [0.899, 3.041, 19.242], [6.141, 8.436, 22.798], [2.636, 5.911, 22.597], [4.367, 4.671, 20.715], [9.389, 4.254, 19.287], [7.881, 0.693, 24.585], [0.888, 8.749, 24.614], [0.885, 0.692, 24.575], [9.575, 0.312, 20.51], [4.388, 7.318, 23.077], [7.881, 5.951, 24.556], [6.186, 1.396, 16.873], [4.533, -0.714, 20.281], [3.174, -0.107, 15.623], [5.509, 1.643, 15.082], [9.628, 5.907, 22.598], [7.89, 8.748, 24.619], [2.454, 9.614, 18.861], [2.664, 4.238, 18.885], [9.813, 9.049, 16.149], [2.635, 4.659, 24.186], [7.875, 1.83, 20.992], [7.881, 2.065, 23.111], [0.88, -0.709, 20.916], [7.903, 2.921, 19.151], [9.633, 4.659, 24.188], [0.914, 4.6, 20.667], [0.954, 1.809, 20.911], [6.138, -0.603, 24.202], [2.639, 0.655, 22.622], [0.909, 8.448, 19.427], [9.636, 8.436, 22.796], [2.639, -0.603, 24.2], [4.844, 2.999, 17.406], [2.671, 0.448, 20.462], [2.621, 5.675, 20.424], [0.752, 2.481, 17.29], [8.472, 5.673, 11.358], [2.761, 1.804, 19.009], [8.11, 8.25, 17.796], [5.028, 1.961, 12.642], [5.862, 7.204, 18.74], [7.863, 2.464, 17.234], [4.73, 9.253, 11.52], [0.889, 7.104, 20.99], [1.705, 8.836, 14.139], [9.675, 0.853, 16.941], [5.924, 4.589, 11.756], [3.448, 0.095, 12.963], [4.971, 6.495, 14.714], [7.771, 9.739, 14.226], [9.583, 5.875, 15.597], [5.036, -0.517, 17.432], [0.987, 7.342, 15.818], [9.446, 1.563, 14.861], [2.86, 2.567, 16.236], [6.242, -0.019, 12.72]]}, "run_times": ["melt and quench of 2 cells with the learned potential PET-MAD, 64 runs (164 atoms): 2,298 to 8,428 s each on 4 vCPUs (AMD EPYC, Intel Xeon).", "r²SCAN relaxation, 128 runs (164 atoms): 363 to 3,059 s each on 16 vCPUs (AMD EPYC, Intel Xeon).", "HSE06 single point, 4 runs (164 atoms): 1,008 to 1,417 s each on 16 vCPUs (AMD EPYC, Intel Xeon)."]}